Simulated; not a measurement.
{"step": "Ta((CH3)3CN)* → Ta(CH3C(CH2)(CH3)N)* + H*", "face": "ε-TaN(10-11)", "about": "Part of a network of reactions for the thermal atomic layer deposition of TaN on itself. The slab was cut from the crystal at rev-vdW-DF2's lattice (a = 5.210, c = 2.913 Å), and is 9.2 Å thick, with its lowest 58% of atoms held and N outermost. In rev-vdW-DF2 it had the lowest surface energy of 12 endings with the film's own formula, of 4 low-index faces that aren't polar, each in its smallest cell. In rev-vdW-DF2's tests of this slab with Cl, CO and an adatom, a finer k-mesh than the energies' moved an energy of adsorption by up to 0.02 eV (0.7%), a wider cell (where the site was the same) by 0.006 eV (0.3%), and more held layers by 0.03 eV (1.1%), where the percentages are of those energies' mean size. Vibrations are taken on a rigid slab, so by the reduced mass the stretch of a bond to one of its N, other than H's, can be a quarter or more too low. The film is taken to be this form of the crystal, though it may grow in another, or be amorphous.", "method": "Plane-wave PAW DFT in our DFT code. rev-vdW-DF2 made the structures and vibrations, from starts that learned potentials proposed, and r²SCAN+rVV10, optB88-vdW and RPBE are single points on those structures. optB88-vdW is close kin to rev-vdW-DF2, so their agreement shows little, and RPBE has no dispersion, so it binds large fragments too weakly. A star marks what is adsorbed. Each fragment is alone in its cell on a clean face, where a film that grows is crowded and rough. Energies are electronic, with no zero-point energy unless they say so. The slab is Ta48N48, with its lowest 56 atoms held, in a cell of 1.12 nm² by 27.5 Å, with a dipole correction. Its k-mesh is 2×2 shifted for structures and 3×3 shifted for energies, which are extrapolated from a Gaussian smearing of 0.2 eV. Each energy had a search for lower electronic states. rev-vdW-DF2's also tested for a magnet, and the other methods have spin only where it found one. Wavenumbers are with the slab held still, so by the reduced mass the stretch of a bond to one of its atoms is too low, by up to about half where that atom is much the lighter. Reactants and products are each at their lowest found, and apart, from runs that aren't among those timed here. Atoms count as bonded within 1.22 times the sum of their covalent radii plus 0.1 Å, and hollows of different stacking aren't told apart.", "search": "The learned potential PET-MAD began 18 scans and 40 guesses with the bonds half made, and refined the lowest, which it also tried at 24 other places. Another learned potential climbed from 32 copies of the lowest tops. DFT tried 1 of the lowest paths, and a lower one may exist. Moves between sites and conformers are taken to be faster than the step. One calculator jumped between all these structures, which is the likely cause of any warning on its trajectory's energy.", "known_errors": ["Against 15 barriers of small molecules on Ru, Rh, Ir and NiAl, derived from measurements (three are those of functionals that match molecular beams, one of them RPBE), the mean absolute error was 0.41 eV (46% of the mean size) in rev-vdW-DF2, 0.50 (55%) in r²SCAN+rVV10, 0.35 (39%) in optB88-vdW and 0.16 (18%) in RPBE. On average rev-vdW-DF2 put the 7 from the gas 0.56 eV (77%) too low, the 5 splittings on the surface 0.29 eV (31%) too low and the 3 recombinations 0.28 eV (22%) too high. In rev-vdW-DF2, 29 differences between them of over 0.2 eV (0.87 on average) were 58% off, and 86% had the right sign. So rev-vdW-DF2 missed our pass mark (0.2 eV and 25%, with differences under 50% off and 85% right in sign). RPBE met it. Trends between faces are barely tested. No measured case had a halogen, a precursor or a large ligand, or was on Mo or a silicide.", "In all 26 whole reactions that were checked against tabulated enthalpies (of metal halides, carbonyls and RuO₄), all four methods put the way from the gaseous precursor to the film too far uphill, by a mean 1.6 to 1.9 eV a molecule (47% to 57% of the mean size). Their spread doesn't show this error, and how it's shared among the steps is unknown.", "A random 162 steps were searched again on PET-MAD alone, about three times as hard and from another seed. In rev-vdW-DF2 its top was over 0.1 eV lower (about 14% of a typical barrier) in 24, and that much higher in 11. Only 10 of the lower ones were converged saddles that lead to the products, and those were at most 0.5 eV lower.", "As a test of the program alone, VASP made r²SCAN+rVV10 single points on the same structures for 1099 steps of smaller fragments without spin. Its barriers differed from our DFT code's by a mean 0.004 eV (0.6% of their mean size), and by at most 0.03."], "outcome": "The top is a saddle that was converged on DFT's forces, with a negative curvature along its mode. DFT relaxations from its two sides gave the structures before and after it. Those could stop at 0.05 eV/Å, so either may be a shelf and no true minimum.", "top_above_the_reactants_eV": {"rev-vdW-DF2": 0.31, "r²SCAN+rVV10": 0.31, "optB88-vdW": 0.42, "RPBE": 0.49, "range": "0.18 eV, 47% of their mean size (0.11 eV without RPBE)"}, "reaction_energy_eV": {"rev-vdW-DF2": -0.99, "r²SCAN+rVV10": -1.06, "optB88-vdW": -0.91, "RPBE": -0.78, "range": "0.28 eV, 30% of their mean size (0.15 eV without RPBE)", "signs": "agree"}, "rates": {"about": "By transition-state theory, at kT/h over the highest in free energy of the top and the two sides, with no tunnelling, diffusion or count of equivalent paths. Where two fragments meet, a constant is per site, and is to be multiplied by both coverages. The adsorbate's atoms vibrate harmonically on a rigid slab, with imaginary modes and those under 50 cm⁻¹ raised to that, which understates the entropy of what is loosely bound.", "°C": [200, 300, 400], "forward": {"rev-vdW-DF2_zero_point_change_to_the_top_eV": -0.13, "rev-vdW-DF2_prefactor_over_the_top_at_300_°C_per_s": "2.7e+12", "log10_rate_constant_per_s": {"rev-vdW-DF2": [10.5, 10.9, 11.1], "r²SCAN+rVV10": [10.5, 10.9, 11.2], "optB88-vdW": [9.3, 9.9, 10.3], "RPBE": [8.6, 9.3, 9.8], "range": [1.9, 1.6, 1.4], "range_without_RPBE": [1.2, 1.0, 0.9]}}, "backward": {"rev-vdW-DF2_zero_point_change_to_the_top_eV": -0.03, "rev-vdW-DF2_prefactor_over_the_top_at_300_°C_per_s": "1.3e+13", "log10_rate_constant_per_s": {"rev-vdW-DF2": [-0.5, 1.9, 3.6], "r²SCAN+rVV10": [-1.2, 1.3, 3.1], "optB88-vdW": [-0.8, 1.6, 3.4], "RPBE": [-0.1, 2.2, 3.9], "range": [1.1, 0.9, 0.8], "range_without_RPBE": [0.7, 0.6, 0.5]}}}, "in_rev-vdW-DF2": {"apart": {"Ta((CH3)3CN)*": "Ta to 1 N and 4 Ta; N to 2 Ta", "Ta(CH3C(CH2)(CH3)N)*": "Ta to 2 N and 4 Ta; C to 2 Ta; H to 1 Ta; N to 1 Ta", "H*": "H to 2 Ta"}, "along_the_path": {"before": {"eV_against_the_top_on_the_structures_mesh": -0.28, "parting_C11–H12_Å": 1.13, "bonded": "Ta to 2 N and 4 Ta; H to 1 Ta; N to 1 Ta"}, "top": {"eV_against_the_top_on_the_structures_mesh": 0.0, "parting_C11–H12_Å": 1.43, "bonded": "Ta to 2 N and 4 Ta; C to 1 Ta; H to 1 Ta; N to 1 Ta"}, "after": {"eV_against_the_top_on_the_structures_mesh": -1.23, "parting_C11–H12_Å": 2.52, "bonded": "Ta to 2 N and 4 Ta; C to 2 Ta; H to 2 Ta; H to 1 Ta; N to 1 Ta"}}, "at_the_top": {"bonds_to_the_slab_Å": {"Ta1–N(s)": [1.99, 2.11], "Ta1–Ta(s)": [2.77, 2.85, 3.08, 3.19], "C11–Ta(s)": [2.45], "H12–Ta(s)": [1.9], "N15–Ta(s)": [2.22]}, "own_bonds_Å": {"C2–C6": 1.54, "C6–C7": 1.54, "C6–C11": 1.56, "Ta1–N15": 1.98, "C6–N15": 1.48}, "bader_charge_e": -0.03, "bader_charges_e": {"Ta1": 1.27, "C2": 0.02, "C6": 0.37, "C7": 0.02, "C11": -0.33, "N15": -1.29}, "work_function_eV": {"clean": 4.28, "with_it": 3.63}, "d_band_centre_of_the_bonded_atoms_when_clean_eV": 0.92, "largest_move_of_a_slab_atom_Å": 0.2, "wavenumbers_cm-1": "1067i 69 94 128 138 165 189 193 214 257 274 306 356 418 484 517 550 581 781 877 911 965 979 988 1059 1086 1147 1159 1211 1337 1357 1380 1423 1429 1436 1452 1697 2907 2922 2935 2968 2990 3002 3015 3019", "structure_Å": "Ta1 0.00 0.00 0.91; C2 2.60 2.18 2.90; H3 2.38 1.20 3.35; H4 3.42 2.03 2.17; H5 2.95 2.86 3.69; C6 1.35 2.74 2.22; C7 0.24 2.97 3.26; H8 -0.68 3.31 2.76; H9 0.02 2.02 3.78; H10 0.55 3.72 4.00; C11 1.68 4.13 1.57; H12 2.67 3.63 0.67; H13 2.27 4.74 2.29; H14 0.72 4.65 1.39; N15 0.85 1.76 1.24; Ta(s) -1.70 0.02 -1.28; Ta(s) 0.29 -2.63 -0.86; Ta(s) 0.27 2.58 -0.74; N(s) 0.37 0.52 -0.97; Ta(s) 2.47 -0.08 -0.50; N(s) -1.20 -1.57 0.18; Ta(s) 2.53 5.11 -0.51"}}, "run_times": ["a search for a fragment's poses with the learned potential PET-MAD (111 atoms): 1,098 s on 16 vCPUs (Intel Xeon).", "a search for a step's saddles with the learned potential PET-MAD (111 atoms): 1,090 s on 16 vCPUs (AMD EPYC).", "rev-vdW-DF2 search for a saddle and its ends in our DFT code, with the learned potential PET-MAD choosing the steps (111 atoms): 1,142 s on 16 vCPUs (AMD EPYC).", "rev-vdW-DF2 relaxation of a slab in our DFT code (96 atoms): 72 s on 16 vCPUs (AMD EPYC).", "rev-vdW-DF2 single point on a slab in our DFT code, with a search for lower electronic states, 2 runs (96 atoms): 88 to 674 s each on 16 vCPUs (AMD EPYC, Intel Xeon).", "r²SCAN+rVV10 single point on a slab in our DFT code, with a search for lower electronic states, 2 runs (96 to 111 atoms): 280 to 937 s each on 16 vCPUs (AMD EPYC, Intel Xeon).", "optB88-vdW single point on a slab in our DFT code, with a search for lower electronic states, 2 runs (96 to 111 atoms): 127 to 522 s each on 16 vCPUs (Intel Xeon).", "RPBE single point on a slab in our DFT code, with a search for lower electronic states, 2 runs (96 to 111 atoms): 103 to 309 s each on 16 vCPUs (Intel Xeon).", "searches for saddles and their ends with a learned potential, and not DFT (111 atoms): 28 s on one shared H100.", "a run of our DFT code that needed more memory (111 atoms): 825 s on 16 vCPUs (Intel Xeon).", "rev-vdW-DF2 single point on a slab in our DFT code, with a search for lower electronic states (111 atoms): 581 s on 32 vCPUs (AMD EPYC).", "rev-vdW-DF2 force constants of an adsorbate by finite differences in our DFT code, 3 runs (111 atoms): 1,063 to 2,569 s each on 16 vCPUs (AMD EPYC, Intel Xeon)."]}